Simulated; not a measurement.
{"formula": "Y4InCBi", "space_group": "Cmcm", "property": "orbital make-up of the electronic states", "method": {"name": "r²SCAN, with Löwdin's projections of the states", "program": "our DFT code", "known_error": "In our tests on 61 crystals, our DFT code and VASP agreed within 0.05 eV on a centre and 1 point on a share nine times in ten, but another choice of orbitals often changes a share by 10 to 60% of itself, and typically moves a centre by 0.1 eV, or by 0.3 for an early metal's d and 0.7 for a metal's p."}, "notes": ["Our DFT code projects the states on free atoms' orbitals, made orthogonal by Löwdin's method, and our own script averages over energy, so counts and shares are approximate.", "A shell's centre is the mean energy of the middle 80% of its filled states, over all its element's atoms, and its marks are the means around their 10% and 90% points. Its count includes its share of the bonds, so a formally empty shell has one too.", "Energies are from the Fermi level, and states are counted down to −17 eV. A shell may have gaps between its marks, so its centre is a mean and needn't be a level. Weight in a distant band can pull a mark far out, and the centre too.", "Densities of states are of both spins, and are converged to about 5%, except beside narrow peaks and in dips. Those at the Fermi level are averaged over about 0.1 eV, so beside a steep edge they take in its tail.", "The rest of the states lies in shells that aren't named, such as most elements' outer s, or in no orbital, as between the atoms. Most metals' empty p shells aren't projected on, so their neighbours' counts and shares take in part of that weight.", "The d shell of Y is wide enough to take in part of the neighbours' states, so its weight in the filled states and at the Fermi level can be too high.", "These states are calculated without spin–orbit coupling, which would split Bi 6p and In 5p."], "values": {"filled_shells": {"Y 4d": {"electrons_per_atom": 1.9, "centre_eV": null, "lower_mark_eV": null, "upper_mark_eV": -0.8}, "In 5s": {"electrons_per_atom": 1.2, "centre_eV": -5.61, "lower_mark_eV": -6.0, "upper_mark_eV": -3.8}, "In 5p": {"electrons_per_atom": 2.7, "centre_eV": -1.33, "lower_mark_eV": -3.2, "upper_mark_eV": -0.6}, "C 2p": {"electrons_per_atom": 3.3, "centre_eV": -2.52, "lower_mark_eV": -3.8, "upper_mark_eV": -1.4}, "Bi 6s": {"electrons_per_atom": 1.6, "centre_eV": -11.44, "lower_mark_eV": -11.6, "upper_mark_eV": -10.8}, "Bi 6p": {"electrons_per_atom": 3.8, "centre_eV": -2.99, "lower_mark_eV": -3.9, "upper_mark_eV": -1.9}}, "states_at_the_fermi_level_per_eV_per_atom": 0.11, "mean_states_per_eV_per_atom_in_ranges_from_the_fermi_level": {"−1.5 to 0 eV": 0.54, "−0.3 to 0 eV": 0.073, "0 to 0.3 eV": 0.36, "0 to 1.5 eV": 0.66}, "shares_at_the_fermi_level_percent": {"Y 4d": 76, "In 5p": 14, "Bi 6p": 2, "C 2p": 2, "In 5s": 1, "Bi 6s": 1, "the rest": 6}, "states_at_the_fermi_level_per_eV_per_atom_of_its_element": {"Y 4d": 0.15, "In 5s": 0.006, "In 5p": 0.11, "C 2p": 0.014, "Bi 6s": 0.004, "Bi 6p": 0.015}}, "structure": {"cell": {"a": 6.814, "b": 16.021, "c": 6.815}, "sites": [["Y", "4c", 0, 0.0888, 0.25], ["Y", "4c", 0, 0.4055, 0.25], ["Y", "8d", 0.25, 0.25, 0], ["In", "4c", 0, 0.8888, 0.25], ["C", "4c", 0, 0.2513, 0.25], ["Bi", "4c", 0, 0.6069, 0.25]], "relaxed_in": "r²SCAN", "starting_structure": "a calculated one from the Alexandria database"}, "ground_state": {"method": "r²SCAN", "program": "our DFT code", "energy_above_hull_meV_per_atom": 59, "magnetic_order": "none"}, "notes_on_the_results": {"notes": ["Part of Y 4d lies far down, among the s bands, which pull its lower mark down to −7.2 eV, and can pull its centre too, which comes out at −2.39 eV, so neither is given as a value.", "Within 1.5 eV of the Fermi level the density of states, per eV and atom and averaged over about 0.1 eV, is highest (1.11) at −1.25 eV. It stays above half of that from −1.68 to −1.02 eV, which reaches beyond those 1.5 eV. Within 1.5 eV of the Fermi level it is lowest (0.069) at −0.15 eV."]}, "run_times": {"this_property": ["Our DFT code, r²SCAN single point with density of states (14 atoms, 180 k-points, 1,210-point k-mesh for the density of states): 48 s on 16 vCPUs (AMD EPYC)."]}}